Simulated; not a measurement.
{"formula": "KBa2PaS5", "space_group": "Immm", "property": "relaxed structure and formation energy", "method": {"name": "r²SCAN+rVV10", "program": "dft", "known_error": "On compounds of Pa to Cm in our tests, with or without rVV10, it missed over 50 measured formation enthalpies by 0.07 to 0.08 eV per atom and 147 volumes by 2.2% on average. Its competing phases and elements may have used any of our builds. Put on one zero, their energies agreed within 0.13 meV per atom in nine of ten, but about one magnetic run in fifty ended in another state."}, "notes": ["A learned potential took the relaxation's first steps, and DFT finished it. No distortion of lower symmetry was looked for, except any that an order of spins or orbitals brings, so the crystal may be unstable against one.", "The values with spin–orbit coupling rest on a further run, with no atom moved. All the others leave it out. With Pa to Cm we haven't tested the coupling's effect on the formation energy against measurement, and it can differ much between functionals and between programs.", "The hull is built from a list of measured and predicted phases of these elements, in the same method. Most of those were relaxed by a learned potential and then loosely by DFT, which in a few left the potential's cell as it was.", "In our tests the cohesive energies of Th to Cm missed by up to 1 eV per atom.", "A label such as S1 counts that element's sites, in the structure's order.", "The formation energy is relative to bcc K, bcc Ba, tetragonal Pa and orthorhombic S₈.", "Our list of phases has no other structure of this formula, so none was compared.", "Few compounds of Pa have been made, so a missing competing phase is likelier than usual.", "Protactinium has no stable isotope, so this crystal is radioactive.", "The gap in r²SCAN+rVV10 is typically 20 to 30% too narrow, by our tests.", "With spin–orbit coupling a gap in r²SCAN+rVV10 is usually too narrow, so it needn't be nearer the real one than the gap without."], "structure": {"cell": {"a": 5.165, "b": 7.542, "c": 14.871}, "sites": [["K", "2a", 0, 0, 0], ["Ba", "4j", 0.5, 0, 0.2882], ["Pa", "2c", 0.5, 0.5, 0], ["S", "2d", 0.5, 0, 0.5], ["S", "8l", 0, 0.2352, 0.3692]], "relaxed_in": "r²SCAN+rVV10", "before_relaxation": {"source": "a calculated one from the Alexandria database", "space_group": "Immm", "cell": {"a": 5.212, "b": 7.677, "c": 14.935}, "sites": [["K", "2a", 0, 0, 0], ["Ba", "4j", 0.5, 0, 0.2875], ["Pa", "2c", 0.5, 0.5, 0], ["S", "2d", 0.5, 0, 0.5], ["S", "8l", 0, 0.2317, 0.369]]}}, "values": {"formation_energy_eV_per_atom": -2.061, "energy_above_hull_meV_per_atom": 60, "cohesive_energy_eV_per_atom": 5.13, "band_gap_eV": 1.75, "gap_is_direct": false, "least_direct_gap_eV": 1.86, "density_g_per_cm3": 4.04, "volume_Å3_per_atom": 32.19, "magnetic_order": "none", "formation_energy_with_spin_orbit_eV_per_atom": -2.068, "band_gap_with_spin_orbit_eV": 1.6, "least_direct_gap_with_spin_orbit_eV": 1.68, "dimensions_of_bonding": 3, "is_polar": false, "nearest_neighbours_Å": {"Pa–S": 2.58, "Ba–S": 3.08, "K–S": 3.77}, "neighbours": {"K": "10 S (2 at 3.77 and 8 at 3.80 Å)", "Ba": "7 S (2 at 3.08, 1 at 3.15 and 4 at 3.36 Å)", "Pa": "6 S (2 at 2.58 and 4 at 2.63 Å) [PaS₆ octahedron, angles 85 to 95°]", "S1": "2 Pa at 2.58 Å (180° apart), 2 Ba at 3.15 Å and 2 K at 3.77 Å", "S2": "1 Pa at 2.63 Å, 3 Ba (1 at 3.08 and 2 at 3.36 Å) and 2 K at 3.80 Å"}, "lowest_mixture_of_other_formulas": [{"formula": "Ba5Pa3S12", "space_group": "P-62m", "share_of_atoms": 0.494, "formation_energy_eV_per_atom": -2.245, "structure_is_by_analogy": true}, {"formula": "K3Ba2PaS6", "space_group": "C2/m", "share_of_atoms": 0.444, "formation_energy_eV_per_atom": -1.999, "structure_is_from": "Alexandria"}, {"formula": "BaS", "space_group": "Fm-3m", "share_of_atoms": 0.037, "formation_energy_eV_per_atom": -2.448, "structure_is_from": "the Materials Project"}, {"formula": "BaS3", "space_group": "P-42_1m", "share_of_atoms": 0.025, "formation_energy_eV_per_atom": -1.321, "structure_is_from": "the Materials Project"}], "energy_above_that_mixture_meV_per_atom": 60}, "notes_on_the_results": {"notes": ["Through its 7 S, Ba shares faces with 2 Pa, edges with 6 Ba, and corners with 1 Ba and 2 Pa. Through its 6 S, Pa shares faces with 4 Ba, and corners with 4 Ba and 2 Pa (Pa–S–Pa 180°). That count leaves out K.", "No moments survive from a start with parallel spins.", "The band gap is indirect, from the zone-boundary point k = (0, 0, 1) to a point near k = (0.39, 0, 0). The least direct gap lies at the zone-boundary point k = (0.5, 0, 0.5). Here k is in the reciprocal axes of the conventional cell."]}, "run_times": {"relaxation_and_ground_state": ["The learned potential PET-MAD, first guess at the structure, which DFT may not use (9 atoms): 19 s on 4 vCPUs (Intel Xeon).", "r²SCAN+rVV10 single point, 2 runs (9 atoms): 11 s (24 k-points) and 19 s (45 k-points, spin-polarised) on 4 vCPUs (Intel Xeon).", "r²SCAN+rVV10 relaxation (9 atoms, 45 k-points, 6 steps): 22 s on 4 vCPUs (Intel Xeon).", "r²SCAN+rVV10 relaxation (9 atoms, 135 k-points, 2 steps): 8 s on 16 vCPUs (Intel Xeon).", "r²SCAN+rVV10 single point with band energies, 2 runs (9 atoms, 45 k-points): 19 s (bands at 23 k-points) and 25 s (bands at 44 k-points) on 4 vCPUs (Intel Xeon).", "r²SCAN+rVV10+SOC single point with band energies, 2 runs (9 atoms, 24 k-points): 6 s (bands at 10 k-points) and 23 s (with a search for the band edges over many further k-points) on 16 vCPUs (Intel Xeon).", "Together these used 18 vCPU-minutes."]}}